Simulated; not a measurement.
{"formula": "La2Co3CuAs4", "space_group": "P-4m2", "property": "plasma frequency and Fermi velocity", "method": {"name": "r²SCAN", "program": "The DFT code and BoltzTraP2 26.3.1", "known_error": "In our tests on 28 metals, its plasma frequencies missed the measured ones by 13% in the median and were mostly too high, most of all in the magnets Fe and FeSn, at 1.7 and 2.6 times the measured."}, "notes": ["BoltzTraP2 interpolated the bands from 432 irreducible k-points. The sums over the Fermi surface are at 300 K, without spin–orbit coupling. The plasma frequency is Drude's, unscreened. All electrons are taken to have one mean free path λ, which isn't calculated. Correlations that make electrons heavier are left out.", "These are the figures of the magnetic order that is given, and can change much with that order.", "The remaining notes are on the crystal's structure and ground state.", "r²SCAN puts the magnetic metals Cr, Fe and Co too low in energy beside many of their compounds, so one that has been made can seem unstable, most of all where that element is among its competing phases.", "r²SCAN can give a metal moments that are too large, or that the real one lacks, and can choose the wrong order."], "caution": "The crystal's structure or ground state is in some doubt; see the notes after the results.", "values": {"plasma_frequency_eV": 3.3, "rms_fermi_velocity_1e5_m_per_s": 4.69, "resistivity_times_mean_free_path_1e-16_ohm_m2": 22.2, "lowest_plasma_frequency_eV": 1.52, "highest_plasma_frequency_eV": 3.9, "resistivity_times_mean_free_path_along_best_axis_1e-16_ohm_m2": 15.9, "resistivity_times_mean_free_path_along_worst_axis_1e-16_ohm_m2": 101}, "structure": {"cell": {"a": 4.233, "c": 9.592}, "sites": [["La", "2g", 0, 0.5, 0.2565], ["Co", "1a", 0, 0, 0], ["Co", "2g", 0, 0.5, 0.6075], ["Cu", "1b", 0.5, 0.5, 0], ["As", "1c", 0.5, 0.5, 0.5], ["As", "1d", 0, 0, 0.5], ["As", "2g", 0, 0.5, 0.8573]], "relaxed_in": "r²SCAN", "starting_structure": "a calculated one from the Alexandria database"}, "ground_state": {"method": "r²SCAN", "program": "dft", "energy_above_hull_meV_per_atom": 59, "magnetic_order": "antiferromagnetic", "kind_of_order_is_decided_in_this_method": false}, "notes_on_the_results": {"notes": ["The plasma frequency is 3.90 eV in the ab plane and 1.52 along c, with a root mean square of 3.30. On their own k-mesh, these sums have 0.33 states per eV and atom at the Fermi level.", "The resistivity times λ is 15.9 × 10⁻¹⁶ Ω m² in the ab plane and 101 along c, with a harmonic mean of 22.2.", "The remaining notes are on the crystal's structure and ground state.", "The magnetic order is undecided, since the lowest states are too close to rank with confidence."]}, "run_times": {"this_property": ["r²SCAN single point with band energies, 8 runs (20 atoms, 288 k-points, spin-polarised): from 67 s (bands at 40 k-points) to 6.2 min (bands at 320 k-points) on 16 vCPUs (AMD EPYC), summing to 26 min.", "BoltzTraP2, band interpolation and Boltzmann transport, 4 runs (20 atoms, 20 bands): from 3 s (40 irreducible k-points) to 6 s (432 irreducible k-points) on 4 vCPUs (Intel Xeon), summing to 19 s.", "Together these used 6.9 vCPU-hours."]}}